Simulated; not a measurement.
{"formula": "Yb2CdGe2", "space_group": "P4/mbm", "property": "optical response and colour of a metal", "method": {"name": "r²SCAN", "program": "dft", "known_error": "In our tests on 21 metals, its reflectance near 633 nm missed the measured one by 4 percentage points in the median, but by 19 to 28 in copper, TiN and AuAl₂, and in an earlier test by 38 in VN."}, "notes": ["The spectrum is that of independent particles, without local fields or spin–orbit coupling. The free electrons' damping isn't calculated, but taken as 0.1 eV. The transitions between bands are smeared by 0.1 eV, and their lifetimes, which would smooth peaks and dips, are left out.", "A reflectance is a flat surface's at normal incidence, and the colour is that of its mirror reflection in daylight. They and ε are means over polarisations. The film is free-standing and has that mean ε, and the sunlight is AM1.5G. The sphere is far smaller than the wavelength, and a value for a range is a mean over photon energy. The dip is the lowest clear local minimum from 390 to 750 nm, and its place is only rough.", "Correlation, which makes the electrons of a narrow f band heavier, is left out, so the real plasma energies are probably lower. r²SCAN misplaces the f levels of Yb, so the transitions from or to them are unreliable.", "The lowest plasmon is taken as the first energy at which ε₁ rises through zero with an ε₂ under 2, or under 5 if that zero is sharp. The strongest peak of energy loss can lie far higher. Over 8 eV ε₁ often grazes zero, so the plasmon can be many eV wide, and another zero could have counted. Its energy hasn't been tested against measurement.", "The remaining notes are on the crystal's structure and ground state.", "r²SCAN binds trivalent Yb too weakly, by about 0.6 eV for each Yb atom beyond its usual error, and divalent YbCl₂ by 0.4, in our tests against measurement. It also puts Yb's filled 4f levels too high, which narrows the gap of a compound of divalent Yb or closes it."], "caution": "The crystal's structure or ground state is in some doubt; see the notes after the results.", "values": {"unscreened_plasma_energy_of_free_electrons_eV": 2.92, "least_unscreened_plasma_energy_over_polarisations_eV": 2.49, "polarisation_of_plasmon_and_onset": "along c", "lowest_plasmon_eV": 13.56, "interband_onset_eV": null, "reflectance_percent": {"450 nm": 45, "550 nm": 40, "633 nm": 47, "650 nm": 48}, "permittivity_at_633_nm": {"ε1": 0.77, "ε2": 13}, "dip_in_reflectance": {"wavelength_nm": 520, "reflectance_percent": 39}, "interband_ε2": {"0.5 eV": 62, "0.75 eV": 45, "1 eV": 20, "1.25 eV": 15, "1.5 eV": 19, "2 eV": 13, "3 eV": 17, "5 eV": 7.6}, "colour_CIELAB": {"L*": 71, "a*": 7, "b*": -3, "C*": 8}, "sunlight_absorbed_by_an_opaque_piece_percent": 48, "daylight_through_a_10_nm_film_percent": 36, "width_of_hyperbolic_range_eV": 0.0, "absorption_of_a_small_sphere_in_water_um2_per_um3": {"400 to 700 nm": 16, "700 to 1350 nm": 7.7}, "mean_interband_ε2_from_800_to_2500_nm": 28}, "structure": {"cell": {"a": 7.271, "c": 4.251}, "sites": [["Yb", "4g", 0.175, 0.675, 0], ["Cd", "2b", 0, 0, 0.5], ["Ge", "4h", 0.3782, 0.8782, 0.5]], "relaxed_in": "r²SCAN", "starting_structure": "a calculated one from the Materials Project"}, "ground_state": {"method": "r²SCAN", "program": "dft", "energy_above_hull_meV_per_atom": 20, "magnetic_order": "none"}, "notes_on_the_results": {"notes": ["The free electrons' plasma energy is 2.92 eV (2.5 across c and 3.6 along c). The plasmon is given for light polarised along c, where the crystal conducts best. That polarisation's ε₁ first rises through zero at 1.34 eV, but with an ε₂ of 7.2 that is too damped to count as a plasmon. The lowest zero that is sharp, or has little loss, is the plasmon at 13.56 eV.", "Up to 8 eV, the mean ε₂ of the transitions between bands has local peaks of 21 at 1.6 eV and 17 at 3.0 eV. For light polarised along c, the ε₂ of the transitions between bands is already over 1 at 0.3 eV, the lowest energy that is looked at, so no onset is given. A clear window, in which it stays under 1 just above the plasmon, is looked for only where the plasmon lies under 5 eV.", "At 633 nm, by axis, ε is −1.9 + 14i across c and 6.0 + 12i along c. Depending on the polarisation, it reflects 51% across c and 40% along c, a contrast of 11 points.", "Between 0.5 and 5 eV, a small sphere of it in water absorbs with its most prominent peak at 1.26 eV, where its cross-section for each volume is 11 μm² per μm³ and ε is −2.8 + 7.3i for the polarisation that absorbs most. By 5 eV that cross-section has risen further, to 70. The sphere's plasmon needs ε₁ near −3.5 and a small ε₂.", "From 3.14 eV to 5.22 eV, ε₁ is negative for one polarisation and positive for another, and that is the widest of several such stretches. But to count as hyperbolic it has to be larger in size than ε₂ in both, and no such range is 0.05 eV wide. Within that stretch it comes nearest at 4.09 eV, where ε is −6.3 + 12i across c and 4.2 + 8.2i along c.", "The remaining notes are on the crystal's structure and ground state.", "Spin–orbit coupling takes the ground state's density of states at the Fermi level from 0.83 to 2.27 per eV per atom. So large a change may come from a sharp peak, and is then unreliable."]}, "run_times": {"this_property": ["r²SCAN single point with independent-particle optics (10 atoms, 250 k-points, 84 empty bands): 24 min on 4 vCPUs (AMD EPYC)."]}}